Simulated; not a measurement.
{"formula": "Ni4B3", "space_group": "Pnma", "property": "relaxed structure and ground state", "method": {"name": "r²SCAN", "program": "ABINIT 10.8.3", "in_general": "The crystal is relaxed with density functional theory in ABINIT, a plane-wave PAW code, using r²SCAN, a meta-GGA functional, with spin. DFT starts from a learned potential's guess (PET-MAD or PET-OMat) where that lies near the starting structure, and from the starting structure too where the guess goes far. A few collinear magnetic orders are tried wherever a moment survives, and the relaxation keeps the starting symmetry unless such an order lowers it. All this is at 0 K, for perfectly ordered crystals, without zero-point energy, spin–orbit coupling, a Hubbard U or long-range dispersion forces. ABINIT's PAW files are the JTH set, which was made with PBE."}, "structure": {"cell": {"a": 11.851, "b": 2.984, "c": 6.519}, "sites": [["Ni", "4c", 0.0504, 0.25, 0.251], ["Ni", "4c", 0.1231, 0.25, 0.6696], ["Ni", "4c", 0.2995, 0.25, 0.8822], ["Ni", "4c", 0.3516, 0.25, 0.4928], ["B", "4c", 0.0254, 0.25, 0.9372], ["B", "4c", 0.2428, 0.25, 0.1854], ["B", "4c", 0.4605, 0.25, 0.9782]], "relaxed_in": "r²SCAN", "starting_structure": "a measured one from the Crystallography Open Database", "before_relaxation": {"space_group": "Pnma", "cell": {"a": 11.954, "b": 2.982, "c": 6.568}, "sites": [["Ni", "4c", 0.0503, 0.25, 0.249], ["Ni", "4c", 0.1244, 0.25, 0.6675], ["Ni", "4c", 0.2998, 0.25, 0.8788], ["Ni", "4c", 0.3516, 0.25, 0.4912], ["B", "4c", 0.0315, 0.25, 0.9328], ["B", "4c", 0.2435, 0.25, 0.1792], ["B", "4c", 0.4644, 0.25, 0.9815]]}}, "values": {"volume_Å3_per_atom": 8.23, "density_g_per_cm3": 7.7, "formation_energy_eV_per_atom": -0.279, "band_gap_eV": 0.0, "magnetic_order": "none"}, "measured": ["Measured at an unlisted temperature: a = 11.954 Å, b = 2.982 Å and c = 6.568 Å (Acta Chemica Scandinavica, 1967; COD 1510943). The relaxed volume is 1.5% smaller. In the measured cell, the relaxed fractional coordinates put every atom within 0.08 Å of its measured place. One B atom's 2 nearest B in the measured crystal lie at a mean of 1.89 Å, and in the relaxed one the same atoms lie at a mean of 1.81 Å. Either the calculation or the measurement may be at fault, since published coordinates are often much less sure than the cell."], "notes_on_the_results": {"notes": ["Relaxed Ni₄B₃: space group Pnma, 28 atoms in the primitive cell, 8.23 Å³ per atom, 7.70 g/cm³", "Neighbours: Ni1 has 7 B at 2.06 to 2.32 Å and 6 Ni (2 at 2.47, 2 at 2.53 and 2 at 2.59 Å). Ni2 has 6 B (1 at 2.09, 1 at 2.15 and 4 at 2.18 Å) and 7 Ni at 2.51 to 2.60 Å. Ni3 has 4 B (1 at 2.01, 2 at 2.03 and 1 at 2.09 Å) and 8 Ni at 2.44 to 2.61 Å. Ni4 has 6 B at 2.11 to 2.38 Å and 7 Ni at 2.44 to 2.61 Å. B1 and B3 have 2 B at 1.78 to 1.80 Å (111 to 113° apart) and 7 Ni at 2.01 to 2.18 Å. B2 has 9 Ni at 2.03 to 2.38 Å.", "Formation energy: −0.279 eV per atom, from ferromagnetic fcc Ni (space group Fm-3m) and α-rhombohedral B (space group R-3m).", "Magnetism: no moments. No lower state came from starting with parallel or opposed spins.", "Band gap (r²SCAN): none, so it is a metal. The density of states at the Fermi level, averaged over about 0.1 eV, is 0.39 per eV per atom."]}, "run_times": {"this_calculation": ["The learned potential PET-OMat, first guess at the structure, which DFT may not use (28 atoms): 8 s on 4 vCPUs (Intel Xeon).", "ABINIT, r²SCAN single point, 12 runs: from 16 min (28 atoms, 96 k-points, light settings) to 4.7 h (56 atoms, 72 k-points, spin-polarised, light settings) on 16 vCPUs, summing to 13 h.", "The learned potential PET-OMat, finite-difference Hessian to precondition DFT's relaxation (28 atoms): 10 s on 4 vCPUs (Intel Xeon).", "ABINIT, r²SCAN relaxation (28 atoms, 96 k-points, 3 steps): 68 min on 16 vCPUs (AMD EPYC).", "ABINIT, r²SCAN single point with band energies (28 atoms, 198 k-points, bands at 128 k-points): 33 min on 16 vCPUs (AMD EPYC).", "Together these used 240 vCPU-hours."]}}